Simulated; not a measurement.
{"formula": "Mg4TeSe2S", "space_group": "P-4m2", "property": "point defect", "of": {"defect": "Mg vacancy", "site": ["Mg", "2g", 0, 0.5, 0.1467]}, "method": {"name": "DD-RSH-CAM supercell at one k-point, with the atoms held where r²SCAN+rVV10 left them after a search in PBEsol, and corrected for its size", "program": "VASP 6.6.1, with our DFT code for the band gap and the permittivities, and pydefect 0.10.1 for the correction"}, "notes": ["Charges from +4 to −2 were calculated, in a supercell of 48 atoms whose images lie 9.5 Å apart. There, at one mean-value k-point, away from Γ, VASP relaxed 46 defect structures with PBEsol, and then, with r²SCAN+rVV10, the best at each charge that the defect held. A relaxation stops, often at its first step in the second functional, once it is predicted to gain under 4 meV more in the first or 8 meV in the second, and that gain is counted. One that runs out of steps may have up to 50 meV left. The size correction (after Kumagai and Oba) uses a static permittivity of 6.8 to 6.9 by axis. Of two sites it is on the one that is lowest at a charge of −2, by 0.26 eV in PBEsol. Its other charges were started only there, and on another site its levels may differ.", "VASP then ran DD-RSH-CAM on six of the defect's structures and on the perfect cell, with the atoms held. Those are the states that were stable in r²SCAN or might become so, and the hybrid hasn't tested any other charge. The valence-band top is the perfect cell's highest level, moved by r²SCAN's step from its k-point to the true top, and the gap of 3.6 eV is DD-RSH-CAM's by our DFT code. These values leave out spin–orbit coupling, which narrows the ground state's gap by 0.05 eV. DD-RSH-CAM's share of exact exchange falls from 100% at short range to 23% at long range, which is the inverse of the crystal's electronic permittivity, and is half way between at 0.4 Å.", "The remaining notes are on the crystal's structure and ground state.", "The gap in r²SCAN+rVV10 is typically 20 to 30% too narrow, by our tests."], "caution": "Some of these results are doubtful; see the notes after them.", "values": {"host_band_gap_eV": 3.64, "stable_charges": null, "transition_levels": [{"charges": "+2/-1", "above_valence_band_eV": null, "below_conduction_band_eV": null}, {"charges": "-1/-2", "above_valence_band_eV": 2.12, "below_conduction_band_eV": 1.52}]}, "structure": {"cell": {"a": 4.259, "c": 11.794}, "sites": [["Mg", "2g", 0, 0.5, 0.1467], ["Mg", "2g", 0, 0.5, 0.6077], ["Te", "1a", 0, 0, 0], ["Se", "2f", 0.5, 0.5, 0.2702], ["S", "1d", 0, 0, 0.5]], "relaxed_in": "r²SCAN+rVV10", "starting_structure": "a calculated one, made by putting other elements into a structure from the Materials Project or the Crystallography Open Database and relaxing it with the learned potential PET-OMat"}, "ground_state": {"method": "r²SCAN+rVV10", "program": "our DFT code", "energy_above_hull_meV_per_atom": 48, "magnetic_order": "none"}, "notes_on_the_results": {"notes": ["As the Fermi level rises through the gap, the defect's charge seems to go from +2 to −1, then −2. (+2/−1) isn't settled: at a charge of +1, no state was found that holds its electron, but with a calculated band mass of 0.24 free-electron masses that would be bound too tightly for a hydrogen-like model. The charge of +2 may not be stable at all, since the state at a charge of 0 may lie lower. The charge of −1 may not be stable at all, since the state at a charge of +1 may lie lower. (−1/−2) lies 2.12 eV above the valence-band top and 1.52 eV below the conduction-band bottom.", "Counting from the valence-band top, the study from r²SCAN+rVV10's energies, in HSE06's gap of 2.9 eV, has (+2/−1) unsettled at 0.34 eV; (−1/−2) at 2.11 eV. That puts (−1/−2) 0.76 eV below HSE06's conduction-band bottom. That study's energy at a charge of −1 isn't plain r²SCAN's, whose self-interaction tends to spread a carrier. The trapped hole's energy is taken from its orbital, as calculated in the same structure without that carrier. Not all of that study's levels are settled.", "At a charge of −2, its 2 nearest Se (at first 2.58 Å away) move by under 0.05 Å on average, and its 2 nearest Te (at first 2.74 Å away) move about 0.15 Å inwards. At a charge of −1, with one unpaired electron and 85% of the atoms' spin on two Te, its 2 nearest Se (at first 2.58 Å away) move about 0.05 Å inwards, and its 2 nearest Te (at first 2.74 Å away) move about 0.25 Å inwards. At a charge of +2, one Te atom nearby moves 3.2 Å, into the empty site, and then has 2 Se at 2.78 to 2.81 Å and 1 Te at 2.93 Å.", "With self-interaction taken out, the study in r²SCAN traps a hole 2.11 eV from the valence-band top, at a charge of −1. Methods can differ by half an eV or more on such a carrier, even on one structure.", "At a charge of +4 at least one starting structure didn't settle, or rearranged the whole cell, and is left out. At a charge of 0 or above, the vacancy's holes can bond the anions around it in many ways. So further starting structures brought those anions together, or moved one towards the empty site. The most promising new structures, if any, were also relaxed in r²SCAN+rVV10, and count where it finds them clearly lower. A still lower one isn't ruled out.", "These further numbers aren't settled. By DD-RSH-CAM's own states, at +4, +3, +2, −1 and −2, (+2/−1) lies 0.99 eV above the valence-band top.", "At a charge of +2 it has in effect become Te on Mg's site beside a vacancy of Te. No barrier to that change was calculated, so a plain vacancy may persist, with other levels. Only the nearest neighbours are listed, so longer bonds may be left out."], "on_the_method": {"known_error": "This sort of defect wasn't checked systematically, but donors' levels deeper than 0.1 eV were 0.4 eV from measured ones on average, and anion vacancies' 0.2 eV."}}, "run_times": {"this_property": ["Our DFT code, r²SCAN DFPT permittivity and Born charges with their ground state (8 atoms, 100 k-points, further k-points of its own for the field's response): 27 s on 16 vCPUs (AMD EPYC).", "Our DFT code, RPA@r²SCAN dielectric matrix at one q-point with its ground state (8 atoms, 4 k-points, 893 empty bands, 150 eV screening cutoff): 17 s on 16 vCPUs (Intel Xeon).", "Our DFT code, DD-RSH-CAM single point (8 atoms, 50 k-points): 39 s on 16 vCPUs (Intel Xeon).", "Our DFT code, DD-RSH-CAM's screened stand-in single point with band energies (8 atoms, 50 k-points, bands at 3 k-points): 67 s on 16 vCPUs (Intel Xeon).", "Our DFT code, r²SCAN single point, 2 runs (8 atoms): 8 s (50 k-points) and 14 s (196 k-points) on 4 vCPUs (AMD EPYC).", "Our DFT code, r²SCAN single point with band energies, 2 runs (8 atoms, 50 k-points): 8 s (bands at 11 k-points) and 14 s (bands at 41 k-points) on 4 vCPUs (AMD EPYC).", "Our DFT code, HSE06 single point with band energies (8 atoms, 50 k-points, bands at 3 k-points): 52 s on 16 vCPUs (AMD EPYC).", "Our DFT code, r²SCAN single point with band energies (8 atoms, 147 k-points, bands at 4 k-points): 11 s on 4 vCPUs (AMD EPYC).", "Our DFT code, r²SCAN DFPT Γ-point phonons, permittivity and Born charges with their ground state (8 atoms, 100 k-points, further k-points of its own for the field's response): 35 s on 16 vCPUs (AMD EPYC).", "pydefect, finite-size charge corrections, 57 runs: 2 to 4 s each on 4 vCPUs, summing to 2.4 min.", "Its runs, timed or not, include those on the perfect crystal, and the semilocal search for the defect's structures."]}}